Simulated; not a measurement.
{"formula": "BaV2P2", "space_group": "I4/mmm", "property": "optical response and colour of a metal", "method": {"name": "r²SCAN", "program": "dft", "known_error": "In our tests on 21 metals, its reflectance near 633 nm missed the measured one by 4 percentage points in the median, but by 19 to 28 in copper, TiN and AuAl₂, and in an earlier test by 38 in VN."}, "notes": ["The spectrum is that of independent particles, without local fields or spin–orbit coupling. The free electrons' damping isn't calculated, but taken as 0.1 eV. The transitions between bands are smeared by 0.1 eV, and their lifetimes, which would smooth peaks and dips, are left out.", "A reflectance is a flat surface's at normal incidence, and the colour is that of its mirror reflection in daylight. They and ε are means over polarisations. The film is free-standing and has that mean ε, and the sunlight is AM1.5G. The sphere is far smaller than the wavelength, and a value for a range is a mean over photon energy. The dip is the lowest clear local minimum from 390 to 750 nm, and its place is only rough.", "These are the figures of the magnetic order that is given, and can change much with that order. The plasma energy and colour can be far off if the moments are false. Its magnetic order, with its orbitals, has less symmetry than the structure, and so adds to any difference between polarisations. Domains, or warmth, would average that part out."], "caution": "Some of these results are doubtful; see the notes after them.", "values": {"unscreened_plasma_energy_of_free_electrons_eV": null, "polarisation_of_plasmon_and_onset": "none, as they are those of the mean ε", "lowest_plasmon_eV": null, "interband_onset_eV": null, "reflectance_percent": {"450 nm": 37, "550 nm": 34, "633 nm": 40, "650 nm": 41}, "permittivity_at_633_nm": {"ε1": 2.9, "ε2": 11}, "dip_in_reflectance": {"wavelength_nm": 530, "reflectance_percent": 33}, "interband_ε2": {"0.5 eV": 22, "0.75 eV": 26, "1 eV": 31, "1.25 eV": 21, "1.5 eV": 15, "2 eV": 11, "3 eV": 9.5, "5 eV": 8.6}, "colour_CIELAB": {"L*": 66, "a*": 5, "b*": -2, "C*": 5}, "sunlight_absorbed_by_an_opaque_piece_percent": 56, "daylight_through_a_10_nm_film_percent": 42, "width_of_hyperbolic_range_eV": null, "absorption_of_a_small_sphere_in_water_um2_per_um3": {"400 to 700 nm": 16, "700 to 1350 nm": 6.7}, "mean_interband_ε2_from_800_to_2500_nm": 24}, "structure": {"cell": {"a": 3.85, "c": 13.638}, "sites": [["Ba", "2a", 0, 0, 0], ["V", "4d", 0, 0.5, 0.25], ["P", "4e", 0, 0, 0.3558]], "relaxed_in": "r²SCAN", "starting_structure": "a guess, made by putting other elements into another crystal's structure, and relaxing or resizing it with learned potentials"}, "ground_state": {"method": "r²SCAN", "program": "dft", "energy_above_hull_meV_per_atom": 25, "magnetic_order": "antiferromagnetic"}, "notes_on_the_results": {"notes": ["In this method it is a semimetal, whose few free carriers depend on how the Fermi level is smeared. Their plasma energy comes out about 1.0 eV (1.0 across c and 1.1 along c), which is too rough to count as a value, and the plasmon gets none either.", "Up to 8 eV, the mean ε₂ of the transitions between bands has local peaks of 32 at 1.0 eV and 10 at 4.6 eV. It is already over 1 at 0.3 eV, the lowest energy that is looked at, so no onset is given.", "At 633 nm, by axis, ε is 3.4 + 13i across c and 1.8 + 7.5i along c. Depending on the polarisation, the reflectance runs from 33 to 48%, a contrast of 15 points.", "The absorption of a small sphere of it in water has no strong, clear peak between 0.5 and 5 eV, but rises to 46 μm² per μm³ by 5 eV. The sphere's plasmon needs ε₁ near −3.5 and a small ε₂.", "From 6.38 eV to 7.84 eV, ε₁ is negative for one polarisation and positive for another, and that is the widest of several such stretches. But to count as hyperbolic it has to be larger in size than ε₂ in both, and no such range is 0.05 eV wide. Within that stretch it comes nearest at 6.80 eV, where ε is 1.9 + 4.9i across c and −2.5 + 6.2i along c.", "The order of its spins splits polarisations that the structure makes alike, so its contrast between polarisations and any hyperbolic range may owe something to that order, and aren't given as values.", "The remaining notes are on the crystal's structure and ground state.", "Only some starts reach its moments, and DFT often gives such a metal moments that the real one lacks, so this one's may not be real.", "In its magnetic order, a distortion strains the crystal by up to 0.3%, which is averaged out in the structure that is given."]}, "run_times": {"this_property": ["r²SCAN single point with independent-particle optics (10 atoms, 512 k-points, 256-point k-mesh for the optics, 136 bands, k·p interpolation between the k-points, spin-polarised): 60 s on 16 vCPUs (AMD EPYC)."]}}